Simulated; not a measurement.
{"formula": "SrSeO3", "space_group": "P1", "property": "electric field gradients and quadrupole couplings", "method": {"name": "r²SCAN", "program": "dft", "known_error": "In our tests on 74 crystals, 83 quadrupole couplings of various elements lay typically 10% from the measured ones, and within 25% four times in five, though small ones can be far off."}, "notes": ["The gradients are for atoms at rest. Vzz is the tensor's principal value of largest size. A coupling is the size of eQVzz/h, for the isotope's tabulated quadrupole moment Q (Stone, IAEA, INDC(NDS)-0833, 2021). A site's number counts its element's sites in the structure's order.", "The remaining notes are on the crystal's structure and ground state.", "The gap in r²SCAN is typically 20 to 30% too narrow, by our tests."], "values": {"sites": {"Sr1": {"Vzz_1e21_V_per_m2": -3.11, "asymmetry": 0.5, "isotope": "87Sr", "quadrupole_coupling_size_MHz": 22.9, "highest_NQR_line_MHz": 3.74}, "Sr2": {"Vzz_1e21_V_per_m2": 3.5, "asymmetry": 0.41, "isotope": "87Sr", "quadrupole_coupling_size_MHz": 25.8, "highest_NQR_line_MHz": 4.24}, "Sr3": {"Vzz_1e21_V_per_m2": 5.83, "asymmetry": 0.19, "isotope": "87Sr", "quadrupole_coupling_size_MHz": 43.0, "highest_NQR_line_MHz": 7.15}, "Sr4": {"Vzz_1e21_V_per_m2": -5.02, "asymmetry": 0.47, "isotope": "87Sr", "quadrupole_coupling_size_MHz": 37.0, "highest_NQR_line_MHz": 6.06}, "Sr5": {"Vzz_1e21_V_per_m2": 4.2, "asymmetry": 0.51, "isotope": "87Sr", "quadrupole_coupling_size_MHz": 31.0, "highest_NQR_line_MHz": 5.05}, "Sr6": {"Vzz_1e21_V_per_m2": 5.26, "asymmetry": 0.42, "isotope": "87Sr", "quadrupole_coupling_size_MHz": 38.8, "highest_NQR_line_MHz": 6.37}, "Se1": {"Vzz_1e21_V_per_m2": -35.5, "asymmetry": 0.08}, "Se2": {"Vzz_1e21_V_per_m2": -35.8, "asymmetry": 0.11}, "Se3": {"Vzz_1e21_V_per_m2": -35.4, "asymmetry": 0.02}, "Se4": {"Vzz_1e21_V_per_m2": -35.4, "asymmetry": 0.06}, "Se5": {"Vzz_1e21_V_per_m2": -35.4, "asymmetry": 0.04}, "Se6": {"Vzz_1e21_V_per_m2": -35.9, "asymmetry": 0.14}, "O1": {"Vzz_1e21_V_per_m2": 13.2, "asymmetry": 0.21, "Vzz_axis": "towards a neighbouring Se", "isotope": "17O", "quadrupole_coupling_size_MHz": 8.19, "highest_NQR_line_MHz": 2.44}, "O2": {"Vzz_1e21_V_per_m2": 13.1, "asymmetry": 0.12, "Vzz_axis": "towards a neighbouring Se", "isotope": "17O", "quadrupole_coupling_size_MHz": 8.11, "highest_NQR_line_MHz": 2.43}, "O3": {"Vzz_1e21_V_per_m2": 13.3, "asymmetry": 0.05, "Vzz_axis": "towards a neighbouring Se", "isotope": "17O", "quadrupole_coupling_size_MHz": 8.22, "highest_NQR_line_MHz": 2.47}, "O4": {"Vzz_1e21_V_per_m2": 13.5, "asymmetry": 0.07, "Vzz_axis": "towards a neighbouring Se", "isotope": "17O", "quadrupole_coupling_size_MHz": 8.33, "highest_NQR_line_MHz": 2.5}, "O5": {"Vzz_1e21_V_per_m2": 13.7, "asymmetry": 0.11, "Vzz_axis": "towards a neighbouring Se", "isotope": "17O", "quadrupole_coupling_size_MHz": 8.5, "highest_NQR_line_MHz": 2.54}, "O6": {"Vzz_1e21_V_per_m2": 13.9, "asymmetry": 0.12, "Vzz_axis": "towards a neighbouring Se", "isotope": "17O", "quadrupole_coupling_size_MHz": 8.6, "highest_NQR_line_MHz": 2.57}, "O7": {"Vzz_1e21_V_per_m2": 13.5, "asymmetry": 0.1, "Vzz_axis": "towards a neighbouring Se", "isotope": "17O", "quadrupole_coupling_size_MHz": 8.35, "highest_NQR_line_MHz": 2.5}, "O8": {"Vzz_1e21_V_per_m2": 13.7, "asymmetry": 0.14, "Vzz_axis": "towards a neighbouring Se", "isotope": "17O", "quadrupole_coupling_size_MHz": 8.49, "highest_NQR_line_MHz": 2.54}, "O9": {"Vzz_1e21_V_per_m2": 13.2, "asymmetry": 0.16, "Vzz_axis": "towards a neighbouring Se", "isotope": "17O", "quadrupole_coupling_size_MHz": 8.18, "highest_NQR_line_MHz": 2.44}, "O10": {"Vzz_1e21_V_per_m2": 13.5, "asymmetry": 0.21, "Vzz_axis": "towards a neighbouring Se", "isotope": "17O", "quadrupole_coupling_size_MHz": 8.35, "highest_NQR_line_MHz": 2.48}, "O11": {"Vzz_1e21_V_per_m2": 13.6, "asymmetry": 0.18, "Vzz_axis": "towards a neighbouring Se", "isotope": "17O", "quadrupole_coupling_size_MHz": 8.41, "highest_NQR_line_MHz": 2.51}, "O12": {"Vzz_1e21_V_per_m2": 13.4, "asymmetry": 0.24, "Vzz_axis": "towards a neighbouring Se", "isotope": "17O", "quadrupole_coupling_size_MHz": 8.3, "highest_NQR_line_MHz": 2.46}, "O13": {"Vzz_1e21_V_per_m2": 13.7, "asymmetry": 0.1, "Vzz_axis": "towards a neighbouring Se", "isotope": "17O", "quadrupole_coupling_size_MHz": 8.46, "highest_NQR_line_MHz": 2.53}, "O14": {"Vzz_1e21_V_per_m2": 13.0, "asymmetry": 0.04, "Vzz_axis": "towards a neighbouring Se", "isotope": "17O", "quadrupole_coupling_size_MHz": 8.03, "highest_NQR_line_MHz": 2.41}, "O15": {"Vzz_1e21_V_per_m2": 13.7, "asymmetry": 0.1, "Vzz_axis": "towards a neighbouring Se", "isotope": "17O", "quadrupole_coupling_size_MHz": 8.46, "highest_NQR_line_MHz": 2.53}, "O16": {"Vzz_1e21_V_per_m2": 12.8, "asymmetry": 0.11, "Vzz_axis": "towards a neighbouring Se", "isotope": "17O", "quadrupole_coupling_size_MHz": 7.94, "highest_NQR_line_MHz": 2.38}, "O17": {"Vzz_1e21_V_per_m2": 13.2, "asymmetry": 0.11, "Vzz_axis": "towards a neighbouring Se", "isotope": "17O", "quadrupole_coupling_size_MHz": 8.2, "highest_NQR_line_MHz": 2.45}, "O18": {"Vzz_1e21_V_per_m2": 13.6, "asymmetry": 0.25, "Vzz_axis": "towards a neighbouring Se", "isotope": "17O", "quadrupole_coupling_size_MHz": 8.44, "highest_NQR_line_MHz": 2.5}}}, "structure": {"cell": {"a": 5.666, "b": 9.453, "c": 12.168, "alpha": 111.78, "beta": 90.5, "gamma": 89.98}, "sites": [["Sr", "1a", 0, 0, 0], ["Sr", "1a", 0.0171, 0.6605, 0.1503], ["Sr", "1a", 0.0355, 0.9779, 0.4983], ["Sr", "1a", 0.4668, 0.9896, 0.7603], ["Sr", "1a", 0.4926, 0.3104, 0.0854], ["Sr", "1a", 0.5264, 0.0254, 0.2701], ["Se", "1a", 0.0111, 0.7523, 0.6544], ["Se", "1a", 0.0334, 0.3017, 0.268], ["Se", "1a", 0.4642, 0.2394, 0.5548], ["Se", "1a", 0.5195, 0.7834, 0.9842], ["Se", "1a", 0.5309, 0.7005, 0.3278], ["Se", "1a", 0.9825, 0.2705, 0.8669], ["O", "1a", 0.0755, 0.4345, 0.2086], ["O", "1a", 0.1028, 0.8334, 0.7978], ["O", "1a", 0.2128, 0.1918, 0.9179], ["O", "1a", 0.2413, 0.172, 0.1886], ["O", "1a", 0.2414, 0.7939, 0.5839], ["O", "1a", 0.2667, 0.1742, 0.4404], ["O", "1a", 0.2817, 0.8294, 0.0745], ["O", "1a", 0.3022, 0.8166, 0.3244], ["O", "1a", 0.3763, 0.1362, 0.6359], ["O", "1a", 0.5442, 0.5837, 0.1825], ["O", "1a", 0.5401, 0.9404, 0.948], ["O", "1a", 0.7098, 0.1492, 0.4838], ["O", "1a", 0.7496, 0.8289, 0.0835], ["O", "1a", 0.7565, 0.1852, 0.9123], ["O", "1a", 0.7666, 0.8153, 0.3323], ["O", "1a", 0.785, 0.2046, 0.1957], ["O", "1a", 0.8158, 0.8837, 0.6425], ["O", "1a", 0.9756, 0.4505, 0.9619]], "relaxed_in": "r²SCAN", "starting_structure": "a calculated one from the Alexandria database"}, "ground_state": {"method": "r²SCAN", "program": "dft", "energy_above_hull_meV_per_atom": 35, "magnetic_order": "none"}, "notes_on_the_results": {"notes": ["By Löwdin's projections, O5's p orbital along the axis of Vzz holds 1.40 electrons, and the two across it 1.79 each on average; O6's p orbital along the axis of Vzz holds 1.40 electrons, and the two across it 1.79 each on average; O8's p orbital along the axis of Vzz holds 1.40 electrons, and the two across it 1.78 each on average. These counts move charge from anions to cations, so they compare only between sites with like neighbours, and to about 0.03 electron. In our tests such counts followed large changes of a gradient, but not always those of about 10%.", "The remaining notes are on the crystal's structure and ground state.", "The crystal lies 35 meV per atom above another structure of this formula, a measured one (COD 2213989) in space group P2_1/m."]}, "run_times": {"this_property": ["r²SCAN single point with electric field gradients (30 atoms, 72 k-points): 44 s on 16 vCPUs (AMD EPYC).", "r²SCAN single point (30 atoms, 72 k-points): 59 s on 16 vCPUs (AMD EPYC).", "Together these used 27 vCPU-minutes."]}}